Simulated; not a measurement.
{"formula": "Y3SbO7", "space_group": "Cmcm", "property": "relaxed structure and formation energy", "method": {"name": "r²SCAN", "program": "dft", "known_error": "On oxides and halides in our tests, it missed measured formation enthalpies by 0.07 eV per atom and volumes by 1% on average. Its competing phases and elements may have used one too. Put on one zero, their energies agreed within 0.13 meV per atom in nine of ten, but about one magnetic run in fifty ended in another state."}, "notes": ["A learned potential took the relaxation's first steps, and DFT finished it. No distortion of lower symmetry was looked for, except any that an order of spins or orbitals brings, so the crystal may be unstable against one.", "The values with spin–orbit coupling rest on a further run, with no atom moved. All the others leave it out.", "The hull is built from a list of measured and predicted phases of these elements, in the same method. Most of those were relaxed by a learned potential and then loosely by DFT, which in a few left the potential's cell as it was.", "In our tests the cohesive energies of 22 transition metals missed by 0.4 eV per atom on average, and a compound carries its elements' errors in proportion.", "A label such as Y1 counts that element's sites, in the structure's order.", "The formation energy is relative to hcp Y (ferromagnetic in r²SCAN, unlike the real metal; the moments lower that metal by about 40 meV per Y atom), rhombohedral Sb and O₂ molecules.", "The gap in r²SCAN is typically 20 to 30% too narrow, by our tests."], "caution": "Some of these results are doubtful; see the notes after them.", "values": {"formation_energy_eV_per_atom": -3.247, "energy_above_hull_meV_per_atom": 0, "cohesive_energy_eV_per_atom": 6.41, "band_gap_eV": 3.84, "gap_is_direct": false, "least_direct_gap_eV": 4.1, "density_g_per_cm3": 5.72, "volume_Å3_per_atom": 13.21, "magnetic_order": "none", "formation_energy_with_spin_orbit_eV_per_atom": -3.244, "band_gap_with_spin_orbit_eV": 3.84, "least_direct_gap_with_spin_orbit_eV": 4.11, "dimensions_of_bonding": 3, "is_polar": false, "nearest_neighbours_Å": {"Sb–O": 1.97, "Y–O": 2.2}, "neighbours": {"Y1": "8 O (2 at 2.31, 2 at 2.36 and 4 at 2.62 Å) [distorted YO₈ cube]", "Y2": "7 O at 2.20 to 2.47 Å", "Sb": "6 O (4 at 1.97 and 2 at 2.00 Å) [SbO₆ octahedron, angles 82 to 98°]", "O1 and O3": "4 Y at 2.20 to 2.36 Å", "O2": "2 Sb at 2.00 Å (138° apart) and 2 Y at 2.47 Å", "O4": "1 Sb at 1.97 Å and 3 Y (1 at 2.27, 1 at 2.40 and 1 at 2.62 Å)"}, "shortest_distances_of_other_pairs_Å": {"Y–Y": 3.48, "Y–Sb": 3.54, "Sb–Sb": 3.73}, "lowest_mixture_of_other_formulas": [{"formula": "YSbO4", "space_group": "P-1", "share_of_atoms": 0.545, "formation_energy_eV_per_atom": -2.629, "structure_is_from": "the Materials Project"}, {"formula": "Y2O3", "space_group": "Ia-3", "share_of_atoms": 0.455, "formation_energy_eV_per_atom": -3.871, "structure_is_from": "the Materials Project"}], "energy_above_that_mixture_meV_per_atom": -53}, "structure": {"cell": {"a": 7.422, "b": 10.495, "c": 7.462}, "sites": [["Y", "4a", 0, 0, 0], ["Y", "8g", 0.2343, 0.2656, 0.25], ["Sb", "4b", 0, 0.5, 0], ["O", "4c", 0, 0.1376, 0.25], ["O", "4c", 0, 0.4322, 0.25], ["O", "4c", 0, 0.8703, 0.25], ["O", "16h", 0.1959, 0.3755, 0.5299]], "relaxed_in": "r²SCAN", "before_relaxation": {"source": "a calculated one from the Materials Project", "space_group": "Cmcm", "cell": {"a": 7.42, "b": 10.497, "c": 7.457}, "sites": [["Y", "4a", 0, 0, 0], ["Y", "8g", 0.2343, 0.2655, 0.25], ["Sb", "4b", 0, 0.5, 0], ["O", "4c", 0, 0.1374, 0.25], ["O", "4c", 0, 0.432, 0.25], ["O", "4c", 0, 0.87, 0.25], ["O", "16h", 0.1962, 0.3756, 0.53]]}}, "notes_on_the_results": {"notes": ["Through its 8 O, Y1 shares edges with 10 Y and 2 Sb. Through its 7 O, Y2 shares edges with 7 Y and 2 Sb, and corners with 1 Y and 2 Sb. Through its 6 O, Sb shares edges with 6 Y, and corners with 4 Y and 2 Sb (Sb–O–Sb 138°).", "Learned potentials relaxed some other structures of this formula and put them higher, and DFT didn't calculate them, so one may still be lower. The nearest is in space group P-1, and is estimated to lie about 5 meV per atom higher.", "The relaxed crystal is itself among the listed phases, one from the Materials Project, and the Materials Project or the COD lists a sample in its space group.", "No moments survive from a start with parallel spins.", "The band gap is indirect, from the zone-boundary point k = (0, 1, 0) to Γ. The least direct gap lies at Γ. Here k is in the reciprocal axes of the conventional cell."]}, "run_times": {"relaxation_and_ground_state": ["r²SCAN single point, 3 runs (22 atoms): from 9 s (3×3×3 k-mesh) to 21 s (128 k-points) on 4 vCPUs (AMD EPYC), summing to 47 s.", "r²SCAN relaxation (22 atoms, 36 k-points, 5 steps): 7 s on 16 vCPUs (AMD EPYC).", "r²SCAN single point with band energies (22 atoms, 36 k-points, bands at 53 k-points): 9 s on 16 vCPUs (Intel Xeon).", "r²SCAN single point with band energies (22 atoms, 36 k-points, bands at 8 k-points): 10 s on 4 vCPUs (AMD EPYC).", "r²SCAN+SOC single point with band energies (22 atoms, 3×3×3 k-mesh, bands at 12 k-points): 14 s on 16 vCPUs (AMD EPYC).", "Together these used 12 vCPU-minutes."]}}